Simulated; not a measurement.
{"formula": "Ta2Co2AlSb", "space_group": "I-42d", "property": "refractive index and optical absorption", "method": {"name": "r²SCAN by independent particles, moved to HSE06's gap, without excitons, local fields, phonons or spin–orbit coupling", "program": "dft", "known_error": "In our tests on 54 crystals with direct gaps over 1.2 eV, it missed the refractive index measured below the gap by 3% on average, while Abbe numbers were about a quarter too high, and absorption near the edge was often only half the measured."}, "notes": ["If p, d or f levels of Sb form a band edge, spin–orbit coupling mixes them, which can brighten a weak or forbidden transition, though not one that parity forbids.", "The onsets share the error of HSE06's gap. In our tests on eight compounds of Cr, Fe, Co or Ni without moments, HSE06's gap was always wider than the measured one, by 0.5 to 2.3 eV, about as much as it lay above plain r²SCAN's.", "The remaining notes are on the crystal's structure and ground state.", "r²SCAN puts the magnetic metals Cr, Fe and Co too low in energy beside many of their compounds, so one that has been made can seem unstable, most of all where that element is among its competing phases.", "In an intermetallic compound, boride, carbide or silicide of a transition metal, the gap in r²SCAN can be too wide as well as too narrow."], "caution": "Some of these results are doubtful; see the notes after them.", "values": {"refractive_index_at_long_wavelengths": 4.32, "electronic_permittivity": 18.7, "refractive_index_at_589_nm": 5.82, "refractive_index_at_589_nm_by_polarisation": {"across c": 5.76, "along c": 5.94}, "birefringence_at_long_wavelengths": 0.013, "birefringence_at_589_nm": 0.176, "abbe_number": null, "onset_of_direct_absorption_at_1_per_μm_eV": 1.66, "onset_above_band_gap_eV": 0.3, "onset_of_direct_absorption_at_10_per_μm_eV": 2.04, "direct_absorption_at_589_nm_per_μm": 13, "efficiency_of_an_ideal_solar_cell_0.5_μm_thick_by_direct_absorption_percent": 25.2}, "structure": {"cell": {"a": 5.818, "c": 11.63}, "sites": [["Ta", "8c", 0, 0, 0.2434], ["Co", "8d", 0.2466, 0.25, 0.125], ["Al", "4a", 0, 0, 0], ["Sb", "4b", 0, 0, 0.5]], "relaxed_in": "r²SCAN", "starting_structure": "a calculated one from the Open Quantum Materials Database"}, "ground_state": {"method": "r²SCAN", "program": "dft", "energy_above_hull_meV_per_atom": 51, "magnetic_order": "none"}, "notes_on_the_results": {"notes": ["Every transition is moved up by 0.25 eV, which makes the least direct gap 1.37 eV, as in HSE06. That is also its band gap.", "The transition across r²SCAN's least direct gap, at Γ, is weak: its Kane energy 2|p|²/m is 0.05 eV, as a mean over polarisations (0.07 across c and 0.00 along c). That is summed over the 2 transitions within about 0.03 eV of the lowest. The first transition at that point whose mean Kane energy is 1 eV or more lies 0.95 eV higher.", "The polarisations' onsets lie close together: their spread, from where one reaches 1 per μm to where all do, is 0.02 eV.", "Up to 8 eV, the mean ε₂, smoothed, has a peak of 49 at 2.9 eV.", "Light of 589 nm lies above the direct gap, so the index there is the real part of a complex one, which we haven't tested and which can change fast with the wavelength. The mean index rises by 0.9593 from 656 to 486 nm, for an Abbe number of 5.0, which doesn't count, since the crystal absorbs at or near those wavelengths.", "Sunlight (AM1.5G) offers 34.1 mA/cm² above the band gap of 1.37 eV, of which a film 500 nm thick on a mirror, with no reflection at its front, absorbs 25.8. With only the radiative loss of a perfect absorber with that gap, a film's efficiency would be 25.2%.", "Spin–orbit coupling, which is left out, narrows the least direct gap by 0.06 eV, and may move the onsets by as much."]}, "run_times": {"this_property": ["HSE06 single point with band energies (12 atoms, 75 k-points, bands at 5 k-points): 35 s on 16 vCPUs (AMD EPYC).", "r²SCAN single point with independent-particle optics, 2 runs (12 atoms, 5×5×5 k-mesh): 27 s (1 k-point for the optics, 57 empty bands) and 5.2 min (81 empty bands) on 4 vCPUs (AMD EPYC).", "Together these used 32 vCPU-minutes."]}}